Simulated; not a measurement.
{"material": "amorphous SiO₂/largely crystalline HfO₂ with an oxide layer of 75% Pa and 25% Ga", "family": "dipole layers between amorphous silica and largely crystalline hafnia", "design": {"dopant": "Pa", "codopant": "Ga", "share": 25}, "added_cations_1e14_per_cm2": {"Ga": 1.81, "Pa": 5.44}, "method": "Learned potentials made this structure. NEP89 quenched the two films, and PET-MAD relaxed them, and then, with every mass set to 25 u, melted the middle of the stack at 5000 K, held it at 3200 K for 4.5 ps, cooled it to 1400 K in 9 ps and then to 100 K, and relaxed it. r²SCAN at 500 eV (PAW, Γ point, dipole correction) then relaxed it for up to 12 steps, towards 0.12 eV/Å. Atoms tagged 0 stayed where the potentials put them, and those tagged 2 moved as one body. The undoped stacks' and crystalline oxides' values were calculated beforehand in the DFT code, with the same PAW files. A threshold shift is the vacuum step of a blank, which is the same stack with a layer of HfO₂, less this stack's.", "check_against_measurements": "This method missed its check: for six elements, differences between mean shifts were 0.32 V off, where 0.25 was allowed and predicting no change gives 0.44. That supports a large change's direction, and not its size. The other quantities are unchecked. No measured shift was compared for Ga. No measured shift was compared for Pa.", "limits": "There is no silicon channel, gate metal or fixed charge, and the layer was put at the interface by hand. The potentials have no explicit long-range electrostatics. PET-MAD's energies favour large dipoles more than r²SCAN's do, so it probably exaggerates differences between layers. The slab's free faces can set its gap. The melt's height is fixed by an assumed volume for each oxide, which the added thickness mostly repeats.", "note": "This is one small glass. Its step scatters from glass to glass by 0.6 to 1.2 V, depending on the layer, so only the mean of many is a prediction. A state's shares are as the DFT code divides it among the atoms, and another division would give other shares.", "zero_of_the_shifts": "The blank only adds HfO₂ to HfO₂, which should shift nothing, yet its vacuum step lies 0.26 ± 0.05 V from that of the stack with no layer, for an unknown cause. So the zero of these shifts is unsure by about that much, and those from the blank were mostly more negative than the measured ones. This layer's mean shift is negative from the blank and positive from the stack with no layer, so the calculation doesn't show which way it moves a threshold.", "threshold_shift_of_all_cells_V": {"mean": -0.136, "standard_error": 0.065, "cells": 128, "mean_from_the_stack_with_no_layer": 0.129}, "r2SCAN": {"vacuum_step_hafnia_less_silica_eV": -1.951, "slab_gap_eV": 3.133, "highest_filled_state_shares": {"O": 0.91, "Si": 0.01, "Hf": 0.01, "Pa": 0.07, "Ga": 0.0}, "lowest_empty_state_shares": {"O": 0.12, "Si": 0.0, "Hf": 0.0, "Pa": 0.88, "Ga": 0.0}, "threshold_shift_V": 1.204, "largest_force_left_eV_per_angstrom": 0.719, "dopants": {"Ga": {"effective_coordination_number": 4.41, "oxygen_bond_angstrom": 1.89, "share_of_its_oxygens_on_Si": 0.22, "share_of_its_oxygens_on_Hf": 0.56}, "Pa": {"effective_coordination_number": 5.26, "oxygen_bond_angstrom": 2.171, "share_of_its_oxygens_on_Si": 0.21, "share_of_its_oxygens_on_Hf": 0.5}}, "Si_O_Si_bridges": 44, "oxygens_on_one_Si": 8, "O_O_bonds": 0}, "structure_from_the_learned_potentials": {"cell_angstrom": [10.5, 10.5, 29.0], "elements": "O Si Si O Si Si O O O O O O O O Si Si O Si O O Si O Si O O O O O O O O O Si Si Si Si O Si O O O O O O O O O Si Si Si O O Si O Si Si Si O O Si O Si O O O O O O O O Si O O O O Hf O Hf Hf O O Hf O O Hf O O O O O O O O O Hf O O O O Hf Hf O Hf Hf Hf O O Hf O Hf O O Hf Hf Hf O Hf O Hf Hf O Hf O O O O O O O O O O O O Hf O O Hf O O Hf Hf O O O Pa O O O O Pa Pa O O O Pa O O O O O O O O Ga Pa Pa Ga O O", "tags": "00111101010010011110101010000111100000111001111110000100010111100000100121211221211121122222111212121221122221222221121211111112212111122221121211111111111111111111111111", "positions_angstrom": [[3.792, 8.636, 7.471], [7.759, 6.128, 5.738], [9.744, 1.028, 9.201], [5.539, 9.548, 12.076], [10.389, 8.759, 8.652], [1.459, 10.106, 10.615], [2.529, 9.743, 5.542], [4.302, 5.019, 9.652], [0.84, 8.974, 7.345], [9.582, 7.4, 8.647], [9.82, 1.981, 7.874], [0.315, 0.647, 5.854], [0.837, 8.764, 9.957], [5.934, 2.507, 5.448], [5.158, 8.145, 8.212], [5.715, 0.58, 11.649], [8.321, 3.562, 11.827], [3.176, 1.116, 8.938], [7.98, 7.398, 15.925], [5.305, 6.587, 7.83], [2.349, 4.145, 13.855], [7.894, 6.068, 7.349], [5.535, 4.27, 10.409], [7.062, 10.428, 5.402], [6.228, 3.08, 9.535], [6.581, 5.103, 5.29], [7.075, 1.338, 7.6], [5.059, 8.904, 5.165], [7.426, 7.683, 5.329], [5.267, 8.221, 9.826], [3.4, 7.797, 11.568], [8.698, 1.512, 10.337], [8.207, 5.044, 11.2], [0.003, 4.905, 5.877], [1.467, 10.311, 6.627], [2.9, 5.617, 5.671], [6.392, 8.9, 7.47], [5.436, 4.038, 5.755], [2.414, 3.208, 12.5], [6.663, 5.334, 10.79], [9.459, 1.581, 13.047], [0.161, 3.307, 5.724], [8.515, 2.015, 5.551], [9.186, 8.386, 13.814], [1.206, 10.036, 12.189], [0.649, 0.91, 10.003], [3.086, 2.4, 9.992], [8.398, 1.954, 11.877], [6.068, 1.619, 8.842], [7.073, 1.446, 5.981], [10.377, 5.223, 7.476], [4.625, 1.343, 8.179], [3.629, 8.592, 5.835], [8.984, 5.142, 9.761], [6.535, 8.962, 5.831], [9.963, 1.967, 6.254], [4.356, 5.309, 8.095], [3.04, 3.33, 15.068], [9.2, 5.596, 5.156], [3.571, 2.619, 11.554], [2.963, 10.352, 9.971], [4.953, 8.161, 11.434], [9.361, 10.024, 8.707], [1.372, 5.433, 5.203], [4.016, 4.548, 5.084], [2.956, 5.472, 7.297], [5.168, 4.098, 7.371], [2.117, 0.875, 7.701], [6.962, 1.333, 12.377], [3.246, 7.139, 5.263], [9.157, 5.873, 8.329], [4.291, 1.255, 12.06], [4.286, 7.422, 23.916], [4.803, 3.673, 11.693], [0.788, 10.236, 23.871], [5.823, 10.171, 19.77], [2.873, 6.923, 17.324], [0.788, 3.616, 22.381], [4.288, 8.868, 22.394], [6.028, 4.127, 18.294], [6.04, 5.031, 21.899], [2.81, 5.288, 19.778], [8.097, 6.521, 19.794], [3.099, 5.585, 13.816], [4.287, 3.615, 22.383], [0.799, 8.225, 16.086], [5.995, 9.631, 17.815], [6.04, 10.281, 21.909], [0.787, 4.981, 23.856], [7.785, 10.235, 23.87], [7.79, 4.982, 23.856], [2.538, 5.03, 21.9], [4.22, 1.021, 19.956], [1.072, 6.355, 19.572], [2.536, 10.381, 19.738], [7.785, 2.178, 23.912], [0.787, 0.932, 20.012], [7.785, 7.422, 23.914], [9.551, 3.852, 18.242], [6.037, 6.278, 23.486], [0.527, 2.423, 18.701], [4.286, 2.176, 23.914], [0.788, 8.869, 22.396], [2.667, 1.725, 16.128], [7.751, 2.863, 18.367], [2.538, 2.501, 22.099], [9.538, 7.755, 22.104], [7.788, 8.869, 22.395], [9.536, 10.281, 21.914], [6.323, 5.54, 19.795], [6.037, 7.754, 22.103], [2.537, 10.282, 21.912], [9.537, 6.276, 23.486], [9.536, 1.034, 23.495], [2.537, 6.277, 23.486], [0.755, 8.951, 20.16], [9.743, 5.308, 19.641], [0.788, 2.178, 23.911], [9.555, 10.15, 19.788], [6.037, 1.03, 23.493], [3.265, 4.321, 18.044], [0.707, 7.869, 18.161], [7.804, 3.924, 20.213], [2.505, 8.619, 14.203], [0.867, 3.828, 20.146], [9.455, 0.408, 15.473], [5.97, 5.569, 15.321], [9.536, 2.502, 22.1], [4.292, 10.234, 23.868], [1.475, 0.754, 14.799], [4.288, 4.981, 23.856], [9.372, 8.853, 18.243], [9.778, 6.381, 17.827], [9.168, 1.378, 18.782], [2.919, 8.666, 16.126], [9.538, 5.03, 21.899], [6.036, 2.502, 22.1], [7.786, 3.617, 22.382], [2.538, 7.756, 22.104], [4.21, 3.789, 20.354], [4.444, 2.631, 18.735], [2.537, 1.032, 23.494], [7.703, 9.455, 20.281], [0.788, 7.422, 23.915], [6.344, 1.509, 18.844], [9.862, 6.098, 14.24], [4.202, 9.073, 20.261], [6.375, 6.716, 17.988], [6.091, 0.567, 10.068], [8.66, 6.006, 12.412], [6.634, 7.56, 14.418], [4.659, 5.837, 16.811], [5.737, 7.194, 12.542], [0.698, 2.443, 16.647], [3.833, 10.49, 15.967], [6.044, 0.501, 16.274], [0.77, 6.932, 13.11], [7.666, 2.224, 16.409], [6.619, 9.729, 14.81], [4.727, 2.168, 16.741], [8.856, 4.462, 15.018], [0.741, 4.302, 14.174], [2.164, 9.431, 17.988], [2.527, 1.713, 18.26], [8.153, 7.357, 17.837], [9.594, 2.395, 15.13], [0.285, 9.65, 14.126], [2.614, 7.183, 13.057], [4.744, 7.776, 15.675], [4.448, 6.315, 19.71]]}, "structure_after_r2SCAN": {"cell_angstrom": [10.5, 10.5, 29.0], "elements": "O Si Si O Si Si O O O O O O O O Si Si O Si O O Si O Si O O O O O O O O O Si Si Si Si O Si O O O O O O O O O Si Si Si O O Si O Si Si Si O O Si O Si O O O O O O O O Si O O O O Hf O Hf Hf O O Hf O O Hf O O O O O O O O O Hf O O O O Hf Hf O Hf Hf Hf O O Hf O Hf O O Hf Hf Hf O Hf O Hf Hf O Hf O O O O O O O O O O O O Hf O O Hf O O Hf Hf O O O Pa O O O O Pa Pa O O O Pa O O O O O O O O Ga Pa Pa Ga O O", "tags": "00111101010010011110101010000111100000111001111110000100010111100000100121211221211121122222111212121221122221222221121211111112212111122221121211111111111111111111111111", "positions_angstrom": [[3.792, 8.636, 7.471], [7.759, 6.128, 5.738], [9.736, 1.019, 9.182], [5.318, 9.481, 12.04], [10.393, 8.754, 8.652], [1.508, 10.13, 10.563], [2.529, 9.743, 5.542], [4.263, 4.976, 9.636], [0.84, 8.974, 7.345], [9.589, 7.397, 8.656], [9.82, 1.981, 7.874], [0.315, 0.647, 5.854], [0.827, 8.782, 9.981], [5.934, 2.507, 5.448], [5.158, 8.145, 8.212], [5.694, 0.469, 11.585], [8.003, 3.524, 11.682], [3.188, 1.112, 8.894], [8.522, 6.678, 15.596], [5.305, 6.587, 7.83], [2.66, 3.729, 13.885], [7.894, 6.068, 7.349], [5.533, 4.266, 10.363], [7.062, 10.428, 5.402], [6.208, 3.044, 9.534], [6.581, 5.103, 5.29], [7.075, 1.338, 7.6], [5.059, 8.904, 5.165], [7.426, 7.683, 5.329], [5.352, 8.267, 9.793], [3.542, 7.31, 11.316], [8.642, 1.504, 10.26], [8.126, 5.047, 11.184], [0.003, 4.905, 5.877], [1.467, 10.311, 6.627], [2.9, 5.617, 5.671], [6.392, 8.9, 7.47], [5.436, 4.038, 5.755], [2.404, 3.108, 12.394], [6.623, 5.397, 10.662], [9.494, 1.811, 12.85], [0.161, 3.307, 5.724], [8.515, 2.015, 5.551], [9.669, 7.889, 13.736], [1.483, 10.073, 12.164], [0.628, 0.904, 10.02], [3.072, 2.394, 9.926], [8.304, 1.958, 11.778], [6.071, 1.589, 8.833], [7.073, 1.446, 5.981], [10.377, 5.223, 7.476], [4.625, 1.343, 8.179], [3.629, 8.592, 5.835], [8.991, 5.171, 9.795], [6.535, 8.962, 5.831], [9.963, 1.967, 6.254], [4.356, 5.309, 8.095], [3.449, 2.611, 14.726], [9.2, 5.596, 5.156], [3.602, 2.587, 11.453], [2.994, 10.33, 9.9], [4.976, 8.044, 11.348], [9.364, 10.015, 8.693], [1.372, 5.433, 5.203], [4.016, 4.548, 5.084], [2.956, 5.472, 7.297], [5.168, 4.098, 7.371], [2.117, 0.875, 7.701], [6.993, 1.132, 12.341], [3.246, 7.139, 5.263], [9.157, 5.873, 8.329], [4.323, 1.244, 11.977], [4.87, 6.764, 23.518], [4.8, 3.674, 11.659], [1.373, 9.578, 23.473], [6.428, 9.497, 19.381], [3.227, 6.341, 16.897], [1.372, 2.958, 21.983], [4.873, 8.21, 21.996], [6.588, 3.481, 17.952], [6.624, 4.373, 21.501], [3.318, 4.584, 19.388], [8.655, 5.862, 19.392], [3.484, 5.128, 13.924], [4.872, 2.958, 21.985], [1.117, 7.396, 15.639], [6.832, 8.951, 17.469], [6.624, 9.623, 21.511], [1.371, 4.324, 23.458], [8.37, 9.578, 23.472], [8.374, 4.325, 23.458], [3.122, 4.372, 21.502], [4.821, 0.35, 19.574], [1.582, 5.665, 19.207], [3.121, 9.716, 19.356], [8.37, 1.52, 23.514], [1.366, 0.247, 19.623], [8.37, 6.765, 23.516], [10.109, 3.165, 17.789], [6.621, 5.62, 23.088], [1.081, 1.73, 18.308], [4.87, 1.518, 23.516], [1.372, 8.212, 21.998], [3.261, 1.041, 15.89], [8.303, 2.212, 18.063], [3.123, 1.843, 21.7], [10.122, 7.097, 21.706], [8.372, 8.211, 21.997], [10.121, 9.624, 21.516], [6.834, 4.9, 19.401], [6.621, 7.097, 21.705], [3.121, 9.624, 21.513], [10.121, 5.619, 23.088], [10.12, 0.376, 23.097], [3.122, 5.62, 23.088], [1.346, 8.265, 19.781], [10.266, 4.612, 19.231], [1.372, 1.52, 23.512], [10.149, 9.467, 19.407], [6.621, 0.373, 23.095], [3.761, 3.646, 17.663], [1.324, 7.14, 17.784], [8.416, 3.302, 19.831], [2.99, 8.01, 13.838], [1.42, 3.156, 19.743], [10.143, 0.073, 14.808], [6.325, 5.051, 14.936], [10.121, 1.845, 21.702], [4.876, 9.576, 23.47], [2.273, -0.517, 15.16], [4.873, 4.324, 23.458], [9.96, 8.169, 17.864], [10.315, 5.693, 17.399], [9.712, 0.718, 18.462], [3.45, 8.181, 15.732], [10.123, 4.372, 21.5], [6.62, 1.844, 21.702], [8.37, 2.959, 21.983], [3.122, 7.098, 21.706], [4.804, 3.171, 19.967], [5.025, 1.984, 18.374], [3.122, 0.375, 23.096], [8.302, 8.777, 19.911], [1.372, 6.764, 23.517], [6.896, 0.836, 18.424], [10.296, 5.799, 14.447], [4.805, 8.401, 19.842], [6.903, 6.078, 17.64], [6.103, 0.492, 10.022], [8.544, 5.861, 12.54], [7.068, 7.004, 14.064], [5.116, 5.303, 16.501], [5.882, 7.127, 12.39], [1.295, 1.719, 16.291], [4.622, 9.838, 15.794], [6.671, -0.096, 15.975], [1.098, 6.295, 12.934], [8.211, 1.621, 16.107], [7.174, 9.151, 14.475], [5.293, 1.586, 16.381], [9.171, 4.03, 14.813], [1.155, 3.945, 14.495], [2.669, 8.766, 17.625], [3.115, 1.042, 17.959], [8.679, 6.736, 17.513], [10.013, 2.136, 14.889], [0.84, 9.04, 13.926], [2.937, 6.505, 12.801], [5.267, 7.237, 15.488], [4.939, 5.637, 19.15]]}, "run_times": ["melt and quench of 2 cells with the learned potential PET-MAD, 64 runs (170 atoms): 2,707 to 6,638 s each on 4 vCPUs (AMD EPYC, Intel Xeon).", "r²SCAN relaxation, 128 runs (170 atoms): 291 to 1,567 s each on 16 vCPUs (AMD EPYC, Intel Xeon).", "HSE06 single point, 4 runs (170 atoms): 476 to 1,054 s each on 16 vCPUs (AMD EPYC, Intel Xeon)."]}